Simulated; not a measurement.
{"title": "A matched pair for the selective deposition of HfO₂: Hf(MeCp)₂Me(OMe), with BuPO₃H₂ as the inhibitor, on Ru(0001) and on HfO₂", "precursor": "Hf(MeCp)₂Me(OMe) [methoxo(methyl)bis(methylcyclopentadienyl)hafnium]", "inhibitor": "BuPO₃H₂ [butylphosphonic acid]", "co-reactant": "H₂O [water]", "series": ["Selective deposition: each precursor, after BuPO₃H₂ [butylphosphonic acid], on two surfaces. The first is bare Ru(0001), and the second is amorphous HfO₂ with 6.7 OH per nm²", "Selective deposition: Hf(MeCp)₂Me(OMe) [methoxo(methyl)bis(methylcyclopentadienyl)hafnium], after each inhibitor, on two surfaces. The first is bare Ru(0001), and the second is amorphous HfO₂ with 6.7 OH per nm²"], "method": "Plane-wave PAW DFT, on periodic slabs. Learned potentials quenched any glass and proposed the poses and paths, and r²SCAN+rVV10 refined the lowest, so it gives the structures, bond lengths and charges. The other functionals' energies are single points on those structures, with hybrids only where the slab has a gap. A lower pose or path may exist, and only a few sorts of first reaction were searched. On a layer those were up to three sorts at what is left of the surface, and one attack on the inhibitor.", "known_errors": "Such calculations failed our test of whether they predict a measured selectivity. A kinetic rule, which we fixed beforehand, turned their energies into a call of growth on one surface, on the other, or with no selectivity. It was right for 22 of 50 published cases (44%), where always saying “no selectivity” is right for 25. Of the 25 selective cases it got 6 and had 3 backwards, and it called 9 of the other 25 selective. Where all the functionals agreed it was right for 19 of 38. On 24 further cases it got 11, as does that same guess. This tests the slabs, the energies and that rule together, and says nothing of any one energy's accuracy. The simpler comparisons of rates that are given here weren't tested themselves, and neither they nor the methods' agreement should be read as a forecast of whether or where a film grows. Each surface is one small, ideal patch, which is taken to stay as it is. A rate is that of the most reactive site that was found, however scarce, so a face with few such sites can seem as reactive as one with many. Steps, grain boundaries, dirt, later reactions, the precursor's decomposition in the gas and the growth of nuclei are left out, so a ratio of first steps' rates isn't a film's selectivity. This method's transition states missed our check against measurements: r²SCAN+rVV10 put 18 of 19, mostly of small molecules on silicon and metals, lower against the gas than experiments do, and was off by 0.38 eV on average (76% of their mean size, or 3.7 decades in a rate at 250 °C), and rev-vdW-DF2 by 0.30 eV (59%). A second check judged r²SCAN+rVV10's mean errors by pass marks that we fixed beforehand. Its measurements are mostly of small molecules, and its desorptions mostly of weakly bound ones, near 200 K. The 55 free-energy barriers to desorption from metals were 22% off, mostly too high, which passes, but is no better than guessing one value for all (rev-vdW-DF2 was 30% off, mostly too low, and misses). Without Au and Ag r²SCAN+rVV10's error is 32%, which would miss. The 31 on bare oxides and graphite were 18% off, which passes (rev-vdW-DF2 was 29% off, and misses). The 20 prefactors of desorption were 1.5 decades off, mostly too high, which only just passes, but is no better than guessing one value for all. The 16 free-energy barriers to a first reaction on metals were 26% off, mostly too low, which misses (rev-vdW-DF2 was 26% off, mostly too low, and misses). The 14 free-energy barriers to a layer's decomposition on metals were 51% off, mostly too high, which misses, and is no better than guessing one value for all (rev-vdW-DF2 was 50% off, and misses). The worst was four times too high, in a perfect layer that left its fragments no free site, and 3 more layers gave no value. The 10 chances that a precursor reacts at a collision were 4.2 decades off, too high in 8, which misses, and is no better than guessing one value for all (rev-vdW-DF2 was 4.0 decades off, too high in 8, and misses). About half of those references are our estimates from the dose that saturates a face, whereas the calculation is for its best site. The 12 chances that H₂ or CH₄ reacts at a collision with a metal were 1.6 decades off, too high in 12, which passes (rev-vdW-DF2 was 1.0 decades off, too high in 10, and passes). The 43 full layers' densities were 27% off, which misses. On metals the outcome was right for 42 of 43 molecules that react on heating, and 18 of 27 that leave whole, which misses. Another 5 of its slowest cases hadn't ended. No rate was checked for a precursor of Mo, Ru or Hf, on a native oxide, or for any precursor on a layer.", "definitions": "Energies are electronic ones, in eV, with no zero-point term. A binding energy, a top and a reaction energy count from the surface and the molecule apart, and are negative where they lie lower. A reaction's top is its highest saddle, or what stands in for one, and its products may lie higher still. Its barrier is that top above the whole molecule's bound state, as it's given. No barrier was searched between that state and the gas or a path's start, so the desorption barrier is taken as the binding's size. A reaction's values are those of the site where its path was followed, and its product may lie lower at another. A table of the fastest reaction's rates takes each method's own fastest at each temperature. But on a layer each reaction's way in from the gas was followed too, and gives the top where it's the harder step. A layer's loss counts from the intact layer, with any co-reactant apart. It's that of one of the better-held molecules, so a weaker one may go sooner, and the last ones later. A method that has no value for it is given r²SCAN+rVV10's in the fates. Those and the uptakes are a freshly dosed layer's, before any co-reactant. A star marks what is bound to the surface, and ·H a molecule or ligand that has taken up a hydrogen.", "rates": {"about": "Rates are by transition-state theory, from each named method's energies on r²SCAN+rVV10's structures, with a value for each temperature. The spread is the range of the methods' logarithms. rev-vdW-DF2 and optB88-vdW are close kin, so their agreement shows little. Gases are ideal, with their translation, rigid rotation, symmetry number and spin. Calculated vibrations are r²SCAN+rVV10's harmonic ones, of the whole molecule and of the surface's light atoms that it engages. A small imaginary one counts as real, and any under 50 cm⁻¹ is raised to that. Estimated vibrations come from a rule of ours, which turns a gas's rigid motions into soft vibrations and is fitted to calculated ones, so their prefactors are only typical ones. On 919 calculated states, most of them outside that fit, it misses the free energy's thermal part by 12% on average (about 13-fold in a rate at 280 °C), and by far more with bulky ligands, so it's shifted to match a like calculated state where there is one. For a bulky precursor that is bonded or reacting on an insulator's layer, that shift instead comes from fits of ours to how tightly its structure is held, made on about 4,000 calculated states. With each face left out in turn, they miss those states' thermal part by 5% on average (about threefold in a rate at 250 °C). They're less sure in the most crowded states, and at a top that is no saddle. On a conductor's layer the same fits are used, and are less sure, since they were made on insulators. They're corrected there by half of their mean miss on the clean face, for that precursor or else for others. Every site is taken to cover 0.2 nm², to match the calculated one, to ignore its neighbours and to trap each molecule that strikes it while it's empty. Desorption follows from that by detailed balance. “At once” marks a constant over kT/h, about 10¹³ s⁻¹, where this theory fails and no spread is given. A reaction's rate is how fast an unreacted site is converted for good, if that were its only reaction. A product can fall back until its by-product leaves, or until a further step uses it up, which is assumed to take a second. Only the time that a site spends unreacted is counted, so a rate can exceed that step's. A reaction with no barrier, whose product lies below the bound molecule, is taken straight from the gas, with no wait as that molecule, so its rate is an upper limit. A layer's group that leaves as a molecule counts as lost only once it's in the gas. An H atom that splits off an arriving molecule on a metal is assumed not to return. The rate includes the wait for a molecule, so it can't exceed the collisions, and methods that all reach that limit may still differ on the barrier. Tunnelling, other conformers and a weakly bound molecule's free gliding are left out, so the spread isn't the whole error. These are single steps on an ideal face, and not rates of growth.", "celsius": [150, 250, 350], "pressures_Pa": {"precursor": 10, "inhibitor": 100, "co-reactant": 100}}, "surfaces": {"Ru(0001)": {"is": "bare Ru(0001)", "work_function_eV": {"r²SCAN+rVV10": 5.15}}, "HfO₂": {"is": "amorphous HfO₂ with 6.7 OH per nm²", "note": "This is one patch of 1.2 nm² of one glass, whose sites differ from each other and from other patches'.", "slab's_band_edges_from_the_vacuum_eV": {"r²SCAN+rVV10": {"highest_filled": -5.69, "lowest_empty": -1.4}, "HSE06-D3(BJ)": {"highest_filled": -6.39, "lowest_empty": -1.07}}}}, "precursor_on_the_clean_surfaces": {"Ru(0001)": {"doubts": ["Some of these results are doubtful; see the notes after them."], "whole_molecule": {"held_by": "2 bonds between its Hf and the face's Ru, 4 bonds between its C and the face's Ru, 1 bond between its H and the face's Ru and 1 bond between its O and the face's Ru", "shortest_distances_Å": {"its Hf to the face's Ru": 2.86, "its C to the face's Ru": 2.14, "its H to the face's Ru": 1.84}, "its_most_stretched_bond": "Hf–C, by 27%", "bader_charge_of_the_bound_molecule_e": -0.1, "binding_energy_eV": {"r²SCAN+rVV10": -2.46, "rev-vdW-DF2": -1.85, "optB88-vdW": -1.74, "spread": "0.72 eV (29%)"}, "vibrations": "calculated", "desorption": {"log10_prefactor_per_second_at_250_C": 21.5, "log10_rate_constant_per_second": {"r²SCAN+rVV10": [-8.8, -3.0, 1.0], "rev-vdW-DF2": [-1.5, 2.9, 5.9], "optB88-vdW": [-0.1, 4.0, 6.8], "spread": [8.7, 7.0, 5.8]}}}, "fastest_reaction_by_r²SCAN+rVV10_at_250_C": {"equation": "Hf(MeCp)₂Me(OMe) → C₁₄H₁₉HfO* + H*, by C–H scission", "doubts": ["Some of these results are doubtful; see the notes after them."], "sort": "scission of one of its C–H bonds", "lengths_at_its_top_Å": {"C–H, parting": 1.51}, "bader_charge_of_the_gas's_atoms_at_its_end_e": -0.52, "reaction_energy_eV": {"r²SCAN+rVV10": -3.2, "rev-vdW-DF2": -2.58, "optB88-vdW": -2.44, "spread": "0.76 eV (24%)"}, "vibrations": "calculated", "log10_prefactor_per_second_at_250_C": 13.2, "notes_on_the_results": {"doubts": ["On its path the molecule comes near its periodic image, so the values include that contact."]}}, "other_reactions": [{"equation": "Hf(MeCp)₂Me(OMe) → Hf(MeCp)₂(OMe)* + Me*", "no_result": "DFT followed it, but its top, its product or its rate was unsound, so its values are left out. As calculated it wasn't clearly faster than those that are given, though it might be."}], "notes_on_the_results": {"doubts": ["The bound molecule comes within 2.8 Å of its periodic image, so its energy includes that contact.", "The bound molecule has a bond far longer than in the gas (Hf–C, by 27%), so it's only loosely called whole."]}}}, "inhibitor_on_the_clean_surfaces": {"Ru(0001)": {"whole_molecule": {"held_by": "1 bond between its O and the face's Ru", "shortest_distances_Å": {"its O to the face's Ru": 2.14}, "bader_charge_of_the_bound_molecule_e": -0.06, "binding_energy_eV": {"r²SCAN+rVV10": -1.78, "rev-vdW-DF2": -1.46, "optB88-vdW": -1.57, "spread": "0.32 eV (18%)"}, "vibrations": "calculated", "desorption": {"log10_prefactor_per_second_at_250_C": 18.9, "log10_rate_constant_per_second": {"r²SCAN+rVV10": [-2.1, 2.0, 4.7], "rev-vdW-DF2": [1.8, 5.1, 7.3], "optB88-vdW": [0.4, 4.0, 6.4], "spread": [3.9, 3.1, 2.6]}}}, "fastest_reaction_by_r²SCAN+rVV10_at_250_C": {"equation": "BuPO₃H₂ → O₂P(OH)Bu* + H*, by O–H scission", "sort": "scission of its O–H bond", "lengths_at_its_top_Å": {"O–H, parting": 1.25}, "bader_charge_of_the_gas's_atoms_at_its_end_e": -0.94, "vibrations": "calculated", "log10_prefactor_per_second_at_250_C": 12.6}, "other_reactions": [{"equation": "BuPO₃H₂ → C₄H₁₀O₃P* + H*, by C–H scission", "doubts": ["Some of these results are doubtful; see the notes after them."], "notes_on_the_results": {"doubts": ["On its path the molecule comes near its periodic image, so the values include that contact.", "Its reaction energy is that of a lower form of the product, to which no way was calculated."]}}]}, "HfO₂": {"cell": "1.19 nm², 105 atoms before the gas, 1×1 k-points and 540 eV", "whole_molecule": {"held_by": "1 bond between its O and the face's Hf and 2 hydrogen bonds between its H and the face's O", "shortest_distances_Å": {"its O to the face's Hf": 2.17, "its H to the face's O": 1.44}, "its_most_stretched_bond": "O–H, by 10%", "bader_charge_of_the_bound_molecule_e": -0.06, "binding_energy_eV": {"r²SCAN+rVV10": -2.2, "rev-vdW-DF2": -1.91, "optB88-vdW": -2.15, "HSE06-D3(BJ)": -2.32, "ωB97M-V": -2.15, "spread": "0.41 eV (19%)"}, "vibrations": "calculated", "desorption": {"log10_prefactor_per_second_at_250_C": 20.8, "log10_rate_constant_per_second": {"r²SCAN+rVV10": [-5.4, -0.3, 3.0], "rev-vdW-DF2": [-1.9, 2.5, 5.4], "optB88-vdW": [-4.8, 0.1, 3.4], "HSE06-D3(BJ)": [-6.8, -1.5, 2.1], "ωB97M-V": [-4.7, 0.2, 3.5], "spread": [4.9, 4.0, 3.3]}}}, "fastest_reaction_by_r²SCAN+rVV10_at_250_C": {"equation": "OH* + BuPO₃H₂ → O₂P(OH)Bu* + H₂O", "doubts": ["Some of these results are doubtful; see the notes after them."], "sort": "condensation of its O–H with the face's O–H group", "lengths_at_its_top_Å": {"O–H, parting": 1.61, "H–O, forming": 0.99, "Hf–O, forming": 2.83}, "vibrations": "calculated and estimated", "log10_prefactor_per_second_at_250_C": 12.7, "notes_on_the_results": {"doubts": ["Another proposed path, which might be lower, came to nothing in DFT.", "One of its bonds parts where no saddle was located, so its saddle is that of another stage."]}}, "other_reactions": [{"equation": "BuPO₃H₂ → PC₄H₁₀O₃* + H*", "notes_on_the_results": {"doubts": ["No barrier was found."]}}, {"equation": "BuPO₃H₂ → O₂P(OH)Bu* + H*, by O–H scission", "doubts": ["Some of these results are doubtful; see the notes after them."], "notes_on_the_results": {"doubts": ["At 250 °C its product mostly falls back.", "Another proposed path, which might be lower, came to nothing in DFT."]}}]}}, "inhibitor_layers": {"Ru(0001)": {"form": "a layer of PC₄H₁₀O₃ from BuPO₃H₂, held by O–Ru bonds (BuPO₃H₂ → PC₄H₁₀O₃* + ½ H₂)", "molecules_in_the_cell": 9, "molecules_per_nm2": 5.7, "height_Å": 8.9, "bonds_to_the_face": {"O–Ru": {"for_each_molecule": 2.3, "mean_Å": 2.16}}, "share_of_the_face_hidden_from_above": 1.0, "widest_opening_from_above_Å": 0.0, "widest_opening_with_one_missing_Å": 2.2, "energy_of_adding_the_first_eV": {"r²SCAN+rVV10": -2.27, "rev-vdW-DF2": -1.89, "optB88-vdW": -2.03, "spread": "0.38 eV (17%)"}, "loss_by_heat": {"equation": "2 PC₄H₁₀O₃* → P₂C₈H₁₈O₅* + H₂O*", "doubts": ["An acid's layer on a metal may also decompose by C–H scission, which wasn't searched, and so may go far sooner than this.", "Some of these results are doubtful; see the notes after them."], "vibrations": "calculated and estimated", "notes_on_the_results": {"doubts": ["By r²SCAN+rVV10 at 250 °C its product mostly falls back, so its rate of crossing is an upper limit on its decomposing by this path.", "Bonds other than its own changed too, and the energies include that.", "In 2 PC₄H₁₀O₃* → P₂C₈H₁₈O₅* + H₂O* nothing was followed to the gas. Its products lie where the path ended, which may be far above their lowest places. So the molecule may decompose nearly as fast as it crosses that top."]}}, "loss_by_H₂O": {"equation": "C₄H₁₀O₃P* + H₂O → BuPO₃H₂ + OH* (one of its paths)", "doubts": ["Some of these results are doubtful; see the notes after them."], "note": "In r²SCAN+rVV10 its top is crossed far faster than this, and the rate is set by the escape of what leaves.", "vibrations": "calculated", "notes_on_the_results": {"doubts": ["This is of H₂O's binding. The face has rearranged under the bound molecule, in that 1 of its Ru–O bonds parted. The binding includes that, and no barrier to it was searched for."]}}}, "HfO₂": {"form": "a layer of PC₄H₁₀O₃ from BuPO₃H₂, held by O–Hf bonds, in place of some of the face's OH (BuPO₃H₂ + OH* → PC₄H₁₀O₃* + H₂O)", "doubts": ["Some of these results are doubtful; see the notes after them."], "molecules_in_the_cell": 4, "molecules_per_nm2": 3.3, "height_Å": 5.4, "bonds_to_the_face": {"O–Hf": {"for_each_molecule": 2.0, "mean_Å": 2.19}}, "hydrogen_bonds": {"the face's O–H to its O": {"for_each_molecule": 0.5, "mean_Å": 2.08}, "its O–H to the face's O": {"for_each_molecule": 0.5, "mean_Å": 1.73}}, "share_of_the_face_hidden_from_above": 0.93, "widest_opening_from_above_Å": 1.6, "widest_opening_with_one_missing_Å": 3.3, "face's_protons_left_in_the_cell": {"O–H": 4}, "energy_of_adding_the_first_eV": {"r²SCAN+rVV10": -2.15, "rev-vdW-DF2": -1.81, "optB88-vdW": -2.03, "HSE06-D3(BJ)": -2.25, "ωB97M-V": -2.28, "spread": "0.47 eV (22%)"}, "loss_by_heat": {"equation": "C₄H₁₀O₃P* + H* → BuPO₃H₂", "doubts": ["Some of these results are doubtful; see the notes after them."], "note": "In r²SCAN+rVV10 its top is crossed far faster than this, and the rate is set by the escape of what leaves.", "reaction_energy_with_the_by_product_in_the_gas_eV": {"r²SCAN+rVV10": 4.0, "rev-vdW-DF2": 3.52, "optB88-vdW": 3.91, "HSE06-D3(BJ)": 4.0, "ωB97M-V": 4.18, "spread": "0.66 eV (16%)"}, "vibrations": "calculated and estimated", "notes_on_the_results": {"doubts": ["Its top has no imaginary vibration among the atoms that were moved, so it's very flat, or needs more of the face to move.", "The layer is crowded, in that its weakest molecule gains up to 0.8 eV less than a lone one in r²SCAN+rVV10. Any one molecule's loss can relieve that, so a fast loss may only thin the layer."]}}, "loss_by_H₂O": {"equation": "C₄H₁₀O₃P* + H₂O → BuPO₃H₂ + OH*", "doubts": ["Some of these results are doubtful; see the notes after them."], "note": "In r²SCAN+rVV10 its top is crossed far faster than this, and the rate is set by the escape of what leaves.", "vibrations": "calculated", "notes_on_the_results": {"doubts": ["Its saddle is very loose, or another motion's.", "This is of H₂O's binding. The face has rearranged under the bound molecule, in that 1 of its Hf–O bonds parted. The binding includes that, and no barrier to it was searched for.", "The layer is crowded, in that its weakest molecule gains up to 0.8 eV less than a lone one in r²SCAN+rVV10. Any one molecule's loss can relieve that, so a fast loss may only thin the layer."]}}, "notes_on_the_results": {"doubts": ["A proton moved as the first molecule relaxed, so that its energy is that of PC₄H₉O₃, and not quite its equation's.", "Its first molecule's energy is -2.15 eV in r²SCAN+rVV10, where the separate calculation of its reactions on the clean face gave -1.65, at another site or in another pose or cell."]}}}, "precursor_on_a_full_layer": {"Ru(0001)": {"cell": "1.57 nm², with 262 atoms in the slab and its layer, 2×2 k-points and a cutoff of 540 eV", "whole_molecule": {"held_by": "no bond or hydrogen bond, going by distances", "shortest_distances_Å": {"its H to an inhibitor's H": 2.19}, "height_of_its_Hf_above_the_undisturbed_layer's_highest_heavy_atom_Å": 2.9, "bader_charge_of_the_bound_molecule_e": 0.0, "binding_energy_eV": {"r²SCAN+rVV10": -0.67, "rev-vdW-DF2": -0.59, "optB88-vdW": -0.9, "spread": "0.31 eV (46%)"}, "vibrations": "estimated", "desorption": {"log10_rate_constant_per_second": {"r²SCAN+rVV10": [12.1, "at once", "at once"], "rev-vdW-DF2": ["at once", "at once", "at once"], "optB88-vdW": [9.3, 11.2, 12.4]}}}, "notes_on_the_results": {"doubts": ["The search met a form of the layer that lies 0.36 eV below the one that it was given, and its energies count from that."]}}}, "precursor_on_a_layer_with_one_molecule_missing": {"Ru(0001)": {"cell": "1.57 nm², with 244 atoms in the slab and its layer, 2×2 k-points and a cutoff of 540 eV", "doubts": ["Some of these results are doubtful; see the notes after them."], "whole_molecule": {"held_by": "no bond or hydrogen bond, going by distances", "shortest_distances_Å": {"its H to an inhibitor's C": 2.59}, "height_of_its_Hf_above_the_undisturbed_layer's_highest_heavy_atom_Å": 2.2, "bader_charge_of_the_bound_molecule_e": 0.0, "binding_energy_eV": {"r²SCAN+rVV10": -0.75, "rev-vdW-DF2": -0.73, "optB88-vdW": -1.09, "spread": "0.36 eV (48%)"}, "vibrations": "estimated", "desorption": {"log10_prefactor_per_second_at_250_C": 18.8, "log10_rate_constant_per_second": {"r²SCAN+rVV10": [11.2, 12.7, "at once"], "rev-vdW-DF2": [11.4, 12.9, "at once"], "optB88-vdW": [7.1, 9.4, 10.9], "spread": [4.3, 3.5, null]}}}, "fastest_reaction_by_r²SCAN+rVV10_at_250_C": {"equation": "Hf(MeCp)₂Me(OMe) → C₁₄H₁₉HfO* + H*, by C–H scission", "doubts": ["Its way in between the inhibitors wasn't followed all the way from the gas, and may have a higher point.", "Some of these results are doubtful; see the notes after them."], "sort": "scission of one of its C–H bonds", "lengths_at_its_top_Å": {"C–H, parting": 1.87}, "reaction_energy_eV": {"r²SCAN+rVV10": 0.53, "rev-vdW-DF2": 0.64, "optB88-vdW": 0.31, "spread": "0.33 eV (62%)"}, "vibrations": "estimated", "log10_prefactor_per_second_at_250_C": 10.9, "notes_on_the_results": {"doubts": ["Its saddle wasn't followed down to the reactants and the products.", "Its product has a HfC₁₄H₁₉O with no bond to the face or the layer. Whether that would stay wasn't calculated.", "The search met a form of the layer that lies 0.59 eV below the one that it was given, and its energies count from that."]}}, "notes_on_the_results": {"doubts": ["A proton of the surface has already moved in the bound state, from which no path was searched, so a barrier from it is an upper limit, and a rate that waits on it a lower one.", "The search met a form of the layer that lies 0.59 eV below the one that it was given, and its energies count from that.", "Other bonds changed too, or an inhibitor was pushed up, and the energies include that."]}}, "HfO₂": {"cell": "1.19 nm², with 153 atoms in the slab and its layer, 1×1 k-points and a cutoff of 540 eV", "not_searched": ["The clean face's reaction Hf(MeCp)₂Me(OMe) → Hf(MeCp)₂(OMe)* + Me* wasn't searched here."], "whole_molecule": {"held_by": "no bond or hydrogen bond, going by distances", "shortest_distances_Å": {"its C to an inhibitor's H": 2.13}, "height_of_its_Hf_above_the_undisturbed_layer's_highest_heavy_atom_Å": -0.2, "bader_charge_of_the_bound_molecule_e": 0.04, "binding_energy_eV": {"r²SCAN+rVV10": -1.16, "rev-vdW-DF2": -1.04, "optB88-vdW": -1.4, "HSE06-D3(BJ)": -1.28, "ωB97M-V": -1.24, "spread": "0.36 eV (31%)"}, "vibrations": "estimated", "desorption": {"log10_prefactor_per_second_at_250_C": 18.8, "log10_rate_constant_per_second": {"r²SCAN+rVV10": [5.0, 7.7, 9.4], "rev-vdW-DF2": [6.4, 8.8, 10.4], "optB88-vdW": [2.1, 5.3, 7.4], "HSE06-D3(BJ)": [3.5, 6.5, 8.4], "ωB97M-V": [3.9, 6.8, 8.7], "spread": [4.3, 3.5, 3.0]}}}, "other_reactions": [{"equation": "[C₄H₉O₃P]H* + Hf(MeCp)₂Me(OMe) → [C₄H₉O₃P]Hf(MeCp)₂(OMe)* + CH₄, where the inhibitor's group is in square brackets", "doubts": ["Some of these results are doubtful; see the notes after them."], "r²SCAN+rVV10": {"reaction_energy_with_the_by_product_in_the_gas_eV": -2.09}, "notes_on_the_results": {"doubts": ["Its saddle wasn't followed down to the reactants and the products."]}}]}}, "comparison": {"about": "These are calculated steps on ideal slabs, and no forecast of whether or where a film grows, even where the methods agree. A rule that we built on such steps called 22 of 50 published cases of selective deposition rightly (44%), where always saying “no selectivity” gets 25. What follows comes from the same states as the rates above. The precursor's uptake is how often an empty site gains it for at least a second. Where the bound molecule stays that long, every collision is assumed to count, less any that a calculated saddle before that state turns back. Otherwise it's the collisions times the chance of its likeliest reaction that leaves its central atom there. It has a range where a product can fall back or carry that atom off, or where the whole molecule, if it ignored its neighbours, would fill most sites but leaves within a second, as the further step that uses that state up takes a second or no time. Where r²SCAN+rVV10 has a by-product leave within that second, its calculated exit is the further step, and gives no range. By our own criterion the inhibitor stays where a lone molecule takes the layer's form within 100 s at 100 Pa, and then can't return to the gas within a second. A form that loses an H to a metal, or an acidic one to a bare metallic nitride's N or a metal's adsorbed O (whose hop to the metal is assumed), stays instead unless it's over 0.2 eV uphill in free energy, with that H adsorbed or gone as H₂ at 0.1 Pa, and always where we lack the H's energy. The layer is then taken to be complete, unless heat removes one of its molecules, or takes one over the top of a scission on a metal (other than a β hydrogen's), within a second, which may only thin it, and the precursor then has no rate. Nor has it where a form that wouldn't last crosses such a top, or loses one of two fragments other than H, sooner than it returns to the gas. Otherwise, where no form stays the surface is taken to be clean, though a few molecules may still break there, and where only another form does, whose layer wasn't calculated, the precursor has no rate. A layer is full by our own cut-off on what a further molecule gains, and a missing molecule's site is as it was before the inhibitor came. Further bonds, cross-links and reactions of a molecule's leftover ligands are left out, and only a few sorts of loss were searched. A form that has given off a by-product is assumed not to return, though on a hydroxylated oxide it might, by taking a neighbouring OH's proton.", "the_inhibitor's_fate": {"Ru(0001)": {"note": "These leave out a possible way of decomposing, which wasn't searched.", "rev-vdW-DF2": ["stays", "stays", "thins or decomposes"], "optB88-vdW": ["stays", "stays", "thins or decomposes"]}, "HfO₂": {"r²SCAN+rVV10": ["stays", "stays", "stays"], "rev-vdW-DF2": ["stays", "stays", "stays"], "optB88-vdW": ["stays", "stays", "stays"], "HSE06-D3(BJ)": ["stays", "stays", "stays"], "ωB97M-V": ["stays", "stays", "stays"]}}, "log10_of_the_precursor's_uptake_on_Ru(0001)_over_that_on_HfO₂": {"without the inhibitor": {"r²SCAN+rVV10": ["0.0 to 1.3", 2.6, 3.3], "rev-vdW-DF2": [3.9, 4.9], "optB88-vdW": ["0.0 to 1.1", "0.0 to 2.1", 2.8]}}, "at_250_C": {"the inhibitor": "By r²SCAN+rVV10, on Ru(0001) the inhibitor stays, and on HfO₂ it stays. On Ru(0001) the layer may decompose far sooner than calculated, by a scission that wasn't searched. On HfO₂ one more molecule would still lower the free energy, by up to 0.8 eV, so a real layer may be denser, and may block better. The film's own surface is like HfO₂, so in this model further doses of the inhibitor would fare on the film as they do there.", "without the inhibitor": "By r²SCAN+rVV10, on Ru(0001) the precursor binds by 2.5 eV and stays, and is assumed to be taken up at every collision, which is an upper limit, as any barrier on its way in is left out. On Ru(0001) its bound state already has a bond far longer than in the gas, and so is partly reacted. On HfO₂ the precursor is taken up by reacting (O–H* + Hf(MeCp)₂Me(OMe) → O–Hf(MeCp)₂Me* + MeOH), at about 10^1 s⁻¹. On HfO₂ that reaction may have an easier way than the one that is given, so the rate may be too low. Its calculated uptake is at least tenfold faster on Ru(0001) by r²SCAN+rVV10 and rev-vdW-DF2, but left undecided between the two by optB88-vdW. It's over 1 s⁻¹ on both by r²SCAN+rVV10 and optB88-vdW."}}, "run_times": {"about": "Measured hours of all the calculations that this pair draws on, most of which other records share. A card is a GPU.", "programs": ["dft", "dft", "PET-MAD-S 1.6.0", "dft-python", "simple-dftd3 1.7"], "r²SCAN+rVV10": {"core_hours": 3398.95}, "rev-vdW-DF2": {"core_hours": 337.45}, "optB88-vdW": {"core_hours": 425.14}, "HSE06-D3(BJ)": {"core_hours": 101.81, "card_hours": 0.28}, "ωB97M-V": {"core_hours": 244.86, "card_hours": 0.71}, "searches, and other runs": {"core_hours": 1635.58, "card_hours": 0.38}}}